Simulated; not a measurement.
{"formula": "Ba8SrCa3W4O24", "space_group": "P-1", "property": "effective masses", "method": {"name": "r²SCAN without spin–orbit coupling or phonons, as the bare bands' conductivity masses, averaged over each edge's carriers at 300 K", "program": "The DFT code and BoltzTraP2 26.3.1", "known_error": "We have no test on bands as narrow as its holes', whose masses depend strongly on the functional, and whose real carriers often hop as small polarons, while in our tests the electrons' masses of 12 semiconductors were 8% off HSE06's."}, "notes": ["A carrier's mass is the harmonic mean over directions.", "The distance to the next band is the least at one k-point, among the states within 0.1 eV of the edge.", "The calculated cell is nearly 4 copies of a smaller one. That folds the bands, so the next band can be the same one, brought from another wavevector.", "The remaining notes are on the crystal's structure and ground state.", "In a wide-gap oxide of Ti, V, Nb, Ta, Mo or W, the gap in r²SCAN is typically 0 to 15% below the measured edge of absorption, by our tests."], "caution": "Some of these results are doubtful; see the notes after them.", "structure": {"cell": {"a": 5.946, "b": 10.405, "c": 10.324, "alpha": 80.79, "beta": 73.3, "gamma": 89.97}, "sites": [["Ba", "2i", 0.0655, 0.6829, 0.8743], ["Ba", "2i", 0.1928, 0.0638, 0.6203], ["Ba", "2i", 0.3131, 0.4377, 0.3755], ["Ba", "2i", 0.4356, 0.8051, 0.1285], ["Sr", "1a", 0, 0, 0], ["Ca", "1e", 0.5, 0.5, 0], ["Ca", "2i", 0.2484, 0.7511, 0.5005], ["W", "2i", 0.1257, 0.3782, 0.7474], ["W", "2i", 0.3705, 0.1266, 0.252], ["O", "2i", 0.0621, 0.2116, 0.8641], ["O", "2i", 0.0802, 0.6717, 0.3515], ["O", "2i", 0.1211, 0.1972, 0.3836], ["O", "2i", 0.1389, 0.5555, 0.127], ["O", "2i", 0.1414, 0.0839, 0.1666], ["O", "2i", 0.1891, 0.5469, 0.6328], ["O", "2i", 0.3106, 0.9571, 0.3693], ["O", "2i", 0.3289, 0.4278, 0.8496], ["O", "2i", 0.3899, 0.9456, 0.8794], ["O", "2i", 0.3894, 0.31, 0.6246], ["O", "2i", 0.4115, 0.8267, 0.6536], ["O", "2i", 0.438, 0.2947, 0.1339]], "relaxed_in": "r²SCAN", "starting_structure": "a calculated one from the Materials Project"}, "values": {"electron_mass_mₑ": 0.92, "electron_masses_by_direction_mₑ": {"at 18° from [01−1]": 0.7, "at 28° from the normal to the bc plane": 1.1, "at 17° from [111]": 1.1}, "electron_density_of_states_mass_mₑ": 1.7, "effective_density_of_conduction_states_at_300_K_per_cm3": 5.6e+19, "distance_to_the_next_conduction_band_eV": 0.01, "hole_mass_mₑ": 6.4, "hole_masses_by_direction_mₑ": {"at 4° from a": 3.9, "at 2° from the normal to the ac plane": 8.6, "at 9° from the normal to the ab plane": 11}, "hole_density_of_states_mass_mₑ": 8.2, "effective_density_of_valence_states_at_300_K_per_cm3": 5.9e+20, "distance_to_the_next_valence_band_eV": 0.0}, "ground_state": {"method": "r²SCAN", "program": "dft", "energy_above_hull_meV_per_atom": 2, "magnetic_order": "none"}, "notes_on_the_results": {"notes": ["A check of the slopes at some points suggests that the interpolation makes the holes about 11% too heavy."]}, "run_times": {"this_property": ["r²SCAN single point with band energies, 6 runs (40 atoms, 16 k-points): from 12 s (bands at 1 k-point) to 2.5 min (bands at 265 k-points) on 16 vCPUs (AMD EPYC), summing to 7.5 min.", "BoltzTraP2, band interpolation and Boltzmann transport (40 atoms, 18 bands, 564 irreducible k-points): 12 s on 4 vCPUs (AMD EPYC).", "Together these used 2.0 vCPU-hours."]}}